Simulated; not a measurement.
{"material": "amorphous Al₇₈Ti₂₂ oxide", "family": "silicate glasses and oxynitrides", "design": {"base": "Al", "second": "Ti", "second_percent": 22, "third": null, "third_percent": 0, "fourth": null, "fourth_percent": 0, "nitrogen": 0}, "nominal_atomic_percent": {"Al": 29.89, "O": 61.69, "Ti": 8.43}, "method": "One cell of this glass, which learned potentials quenched from the melt and DFT then relaxed. One cell's values scatter about the glass's. Springs kept the hot anions from pairing. So fast a quench leaves more disorder than a real glass has, and the composition may really crystallise or unmix. VASP then calculated the cells in r²SCAN+rVV10 at one k-point, without spin. A learned potential proposes how the ions follow a strain or a field, and directions in which it slides are pinned. That can leave one cell's modulus a fifth too high. The moduli are Voigt's averages, an upper bound. Neighbours are counted within 1.32 times the cation's usual distance to its three nearest anions, and their means are over the cations. The mean bond length averages each kind of bond's median. The formation energy is from the elements' crystals and molecules, with no correction. The electrons' responses are plain r²SCAN's. The spectrum is of independent electrons on a finer mesh, with the empty bands raised by HSE06's shift. Tauc's line is fitted where α is 30,000 to 200,000 per cm, and no gap is given where it ends well below the cells' lowest transitions. The index is at 633 nm, from ε∞ in a finite field, with that spectrum's dispersion.", "check_against_measurements": {"summary": "Against measurements on dense films and bulk glasses of oxides and oxynitrides, this method's mean error, and its root-mean-square error in a change, were: density 1% low and 5% (45 cases); Young's modulus 18% low and 21% (29 cases); index 1% high and 3% (34 cases); dielectric constant κ 3% low and 37% (76 cases); Tauc gap 13% low and 23% (31 cases, and 1 with no value). Over amorphous materials of all sorts, they were 1% high and 2% for 50 bond lengths, and 1% high and 13% for 53 coordination numbers. No formation energy or thermal conductivity was compared.", "properties": {"density": {"bar": "met", "least_change_taken_as_resolved": "12%"}, "Young's modulus": {"bar": "missed, with an error in a change of 21% (23% among films), against a bar of 11% and 64% for predicting no change", "least_change_taken_as_resolved": "26%"}, "refractive index": {"bar": "missed, with an error in a change of 4.1% among films, against a bar of 3.5% and 19% for predicting no change", "least_change_taken_as_resolved": "7%"}, "dielectric constant κ": {"bar": "missed, with an error in a change of 37% (45% among films), against a bar of 15% and 90% for predicting no change", "least_change_taken_as_resolved": "57%"}, "Tauc gap": {"bar": "missed, with an error in a change of 23%, against a bar of 9% and 39% for predicting no change", "least_change_taken_as_resolved": "26%"}, "mean bond length": {"bar": "missed, with an error in a change of 2.7% among films, against a bar of 2% and 22% for predicting no change", "least_change_taken_as_resolved": "4%"}, "mean coordination number": {"bar": "missed, with an error in a change of 13% (15% among films), against a bar of 10% and 69% for predicting no change", "least_change_taken_as_resolved": "17%"}}}, "atoms_in_the_cell": {"Al": 30, "O": 61, "Ti": 8}, "density_g_per_cm3": 3.321, "youngs_modulus_gpa": 138.139, "mean_coordination": 4.868, "mean_bond_length_angstrom": 1.845, "formation_energy_ev_per_atom": -3.232, "static_dielectric_constant": 11.089, "refractive_index": 1.829, "tauc_gap_ev": 4.476, "bulk_modulus_gpa": 117.105, "shear_modulus_gpa": 52.992, "electronic_dielectric_constant": 3.249, "hse06_gap_between_levels_at_gamma_ev": 4.546, "failures": [], "structure_from_the_learned_potential": {"cubic_cell_side_angstrom": 10.303, "positions_angstrom": {"Al": [[8.047, 1.067, 4.094], [0.469, 6.035, 1.947], [8.47, 6.471, 10.22], [2.339, 9.994, 9.498], [5.893, 3.907, 3.637], [7.997, 6.51, 3.019], [0.842, 0.941, 1.146], [1.506, 3.567, 1.521], [10.132, 9.011, 9.228], [2.161, 7.459, 4.439], [1.658, 4.376, 6.374], [4.525, 6.47, 5.838], [4.582, 3.843, 6.048], [8.892, 3.711, 2.609], [8.095, 9.483, 1.459], [3.156, 2.258, 3.449], [5.605, 5.851, 0.987], [7.259, 7.807, 6.392], [9.993, 7.09, 5.459], [5.884, 1.155, 2.451], [4.661, 3.312, 0.892], [5.292, 7.783, 3.492], [9.435, 10.171, 6.298], [7.545, 5.12, 5.514], [6.248, 5.233, 8.37], [3.185, 9.867, 2.522], [3.083, 5.71, 10.117], [4.851, 8.583, 0.46], [9.601, 4.711, 7.675], [4.67, 9.191, 7.643]], "O": [[2.419, 10.269, 0.994], [5.906, 2.742, 6.365], [5.737, 1.917, 0.825], [9.888, 10.204, 1.846], [4.049, 9.33, 9.349], [0.708, 7.736, 1.367], [0.841, 2.528, 0.243], [2.278, 5.931, 8.615], [6.569, 2.242, 3.648], [1.457, 8.548, 8.634], [0.254, 5.804, 6.601], [8.226, 3.207, 1.06], [3.198, 3.085, 1.784], [0.238, 4.324, 2.495], [7.982, 0.985, 5.942], [8.819, 8.249, 10.122], [4.59, 8.857, 2.221], [4.242, 6.931, 0.474], [2.01, 9.001, 3.471], [5.537, 4.402, 1.982], [9.764, 0.068, 4.512], [0.571, 1.038, 6.696], [1.372, 1.855, 2.696], [9.339, 5.572, 9.1], [8.442, 6.467, 4.781], [6.813, 3.588, 8.782], [4.849, 5.24, 7.255], [4.053, 0.227, 6.742], [4.213, 0.908, 2.974], [3.831, 7.76, 7.006], [4.202, 3.415, 4.286], [9.018, 9.799, 8.082], [0.514, 0.214, 9.794], [1.861, 5.288, 0.998], [8.637, 8.204, 2.729], [0.832, 3.435, 5.121], [6.525, 9.01, 0.363], [2.368, 1.214, 8.562], [0.763, 3.653, 7.839], [9.2, 2.293, 3.585], [8.907, 8.422, 6.105], [8.986, 2.267, 8.656], [5.767, 5.094, 5.032], [7.202, 0.033, 2.806], [6.73, 6.092, 9.932], [3.844, 7.066, 4.16], [8.41, 3.915, 6.53], [7.264, 6.148, 7.084], [7.679, 4.611, 3.565], [3.063, 3.168, 6.691], [6.392, 8.733, 7.711], [2.39, 1.299, 4.81], [8.087, 0.554, 0.22], [0.594, 6.812, 3.75], [4.456, 4.584, 10.028], [5.959, 7.803, 5.167], [8.926, 5.959, 1.573], [6.662, 1.016, 8.47], [6.32, 6.825, 2.418], [1.228, 8.038, 5.856], [2.698, 5.789, 5.87]], "Ti": [[2.666, 1.33, 6.69], [7.506, 2.307, 10.068], [7.363, 2.33, 7.167], [2.073, 7.166, 7.378], [7.396, 9.802, 9.052], [0.532, 1.792, 4.523], [0.478, 2.038, 8.691], [0.175, 8.734, 2.74]]}}, "structure_relaxed_by_dft": {"cubic_cell_side_angstrom": 10.274, "positions_angstrom": {"Al": [[8.006, 1.057, 4.097], [0.47, 6.025, 1.935], [8.438, 6.442, 10.189], [2.348, 9.98, 9.481], [5.871, 3.897, 3.617], [7.971, 6.487, 3.01], [0.836, 0.95, 1.149], [1.5, 3.568, 1.497], [10.117, 8.973, 9.216], [2.168, 7.402, 4.436], [1.649, 4.39, 6.37], [4.538, 6.475, 5.807], [4.561, 3.857, 6.017], [8.874, 3.695, 2.611], [8.062, 9.448, 1.469], [3.126, 2.268, 3.439], [5.575, 5.836, 0.979], [7.254, 7.77, 6.381], [9.964, 7.06, 5.444], [5.853, 1.142, 2.452], [4.64, 3.294, 0.865], [5.298, 7.787, 3.479], [9.403, 10.13, 6.291], [7.528, 5.094, 5.489], [6.223, 5.211, 8.346], [3.172, 9.84, 2.536], [3.068, 5.696, 10.054], [4.834, 8.568, 0.455], [9.554, 4.672, 7.65], [4.679, 9.183, 7.616]], "O": [[2.42, 10.25, 1.003], [5.86, 2.732, 6.338], [5.716, 1.897, 0.824], [9.848, 10.185, 1.854], [4.054, 9.328, 9.312], [0.713, 7.731, 1.365], [0.827, 2.523, 0.233], [2.27, 5.875, 8.538], [6.548, 2.235, 3.637], [1.476, 8.521, 8.624], [0.242, 5.77, 6.581], [8.205, 3.196, 1.065], [3.183, 3.085, 1.77], [0.246, 4.313, 2.496], [7.942, 0.957, 5.932], [8.792, 8.215, 10.088], [4.588, 8.848, 2.212], [4.211, 6.921, 0.461], [2.008, 8.963, 3.48], [5.519, 4.38, 1.959], [9.737, 0.057, 4.505], [0.554, 1.04, 6.694], [1.363, 1.852, 2.697], [9.308, 5.528, 9.08], [8.415, 6.452, 4.767], [6.773, 3.562, 8.753], [4.833, 5.25, 7.226], [4.09, 0.245, 6.688], [4.191, 0.915, 2.989], [3.831, 7.758, 6.979], [4.175, 3.426, 4.263], [9.009, 9.765, 8.071], [0.522, 0.207, 9.774], [1.842, 5.287, 0.966], [8.615, 8.178, 2.721], [0.847, 3.437, 5.108], [6.515, 8.969, 0.372], [2.375, 1.216, 8.528], [0.746, 3.622, 7.806], [9.168, 2.28, 3.593], [8.895, 8.385, 6.104], [8.938, 2.25, 8.626], [5.751, 5.086, 5.01], [7.163, 0.012, 2.82], [6.703, 6.076, 9.897], [3.856, 7.064, 4.139], [8.378, 3.873, 6.498], [7.254, 6.112, 7.066], [7.658, 4.597, 3.553], [3.054, 3.186, 6.678], [6.386, 8.697, 7.691], [2.37, 1.302, 4.807], [8.063, 0.542, 0.224], [0.589, 6.787, 3.74], [4.44, 4.571, 9.974], [5.96, 7.794, 5.154], [8.902, 5.941, 1.568], [6.626, 0.994, 8.45], [6.299, 6.803, 2.408], [1.226, 8.012, 5.847], [2.682, 5.801, 5.815]], "Ti": [[2.7, 1.341, 6.67], [7.484, 2.295, 10.042], [7.307, 2.309, 7.151], [2.082, 7.169, 7.356], [7.385, 9.754, 9.035], [0.519, 1.788, 4.542], [0.459, 2.011, 8.644], [0.175, 8.725, 2.747]]}}, "run_times": ["melt and quench on the learned potential PET-MAD-S 1.6 (with VASP's single points, to correct its pressure), 6 runs (99 to 102 atoms): 5,921 to 6,767 s each on 4 vCPUs (AMD EPYC).", "r²SCAN+rVV10 relaxation in VASP, 6 runs (99 to 102 atoms): 310 to 759 s each on 16 vCPUs (AMD EPYC).", "r²SCAN response to a field in VASP, 4 runs (99 to 102 atoms): 736 to 1,443 s each on 16 vCPUs (AMD EPYC).", "r²SCAN+rVV10 force constants in VASP, 4 runs (99 to 102 atoms): 638 to 797 s each on 16 vCPUs (AMD EPYC).", "r²SCAN+rVV10 elastic constants in VASP, 6 runs (99 to 102 atoms): 648 to 1,417 s each on 16 vCPUs (AMD EPYC, Intel Xeon).", "HSE06 levels in VASP, 4 runs (99 to 102 atoms): 132 to 257 s each on 16 vCPUs (AMD EPYC).", "r²SCAN optical spectrum in VASP, 4 runs (99 to 102 atoms): 263 to 619 s each on 16 vCPUs (AMD EPYC)."]}